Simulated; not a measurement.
{"formula": "Rh3CuB2", "space_group": "C2/m", "property": "orbital make-up of the electronic states", "method": {"name": "r²SCAN, with Löwdin's projections of the states", "program": "our DFT code", "known_error": "In our tests on 61 crystals, our DFT code and VASP agreed within 0.05 eV on a centre and 1 point on a share nine times in ten, but another choice of orbitals often changes a share by 10 to 60% of itself, and typically moves a centre by 0.1 eV, or by 0.3 for an early metal's d and 0.7 for a metal's p."}, "notes": ["Our DFT code projects the states on free atoms' orbitals, made orthogonal by Löwdin's method, and our own script averages over energy, so counts and shares are approximate.", "A shell's centre is the mean energy of the middle 80% of its filled states, over all its element's atoms, and its marks are the means around their 10% and 90% points. Its count includes its share of the bonds, so a formally empty shell has one too.", "Energies are from the Fermi level, and states are counted down to −12 eV, or −17 for B 2p. A shell may have gaps between its marks, so its centre is a mean and needn't be a level. Weight in a distant band can pull a mark far out, and the centre too.", "Densities of states are of both spins, and are converged to about 5%, except beside narrow peaks and in dips. Those at the Fermi level are averaged over about 0.1 eV, so beside a steep edge they take in its tail.", "The rest of the states lies in shells that aren't named, such as most elements' outer s, or in no orbital, as between the atoms. Most metals' empty p shells aren't projected on, so their neighbours' counts and shares take in part of that weight."], "structure": {"cell": {"a": 10.657, "b": 2.824, "c": 8.889, "beta": 100.86}, "sites": [["Rh", "4i", 0.0089, 0, 0.1675], ["Rh", "4i", 0.1198, 0, 0.4679], ["Rh", "4i", 0.2905, 0, 0.2539], ["Cu", "4i", 0.3396, 0, 0.9743], ["B", "4i", 0.3484, 0, 0.7125], ["B", "4i", 0.4819, 0, 0.3507]], "relaxed_in": "r²SCAN", "starting_structure": "a calculated one, made by putting other elements into a structure from the Materials Project or the Crystallography Open Database and relaxing it with the learned potential PET-OMat"}, "values": {"filled_shells": {"Rh 4d": {"electrons_per_atom": 8.2, "centre_eV": -3.15, "lower_mark_eV": -6.3, "upper_mark_eV": -0.7}, "Cu 3d": {"electrons_per_atom": 9.7, "centre_eV": -2.55, "lower_mark_eV": -4.1, "upper_mark_eV": -1.1}, "B 2p": {"electrons_per_atom": 2.3, "centre_eV": -5.22, "lower_mark_eV": -8.6, "upper_mark_eV": -1.9}}, "states_at_the_fermi_level_per_eV_per_atom": 0.44, "mean_states_per_eV_per_atom_in_ranges_from_the_fermi_level": {"−1.5 to 0 eV": 0.93, "−0.3 to 0 eV": 0.48, "0 to 0.3 eV": 0.4, "0 to 1.5 eV": 0.33}, "shares_at_the_fermi_level_percent": {"Rh 4d": 72, "B 2p": 10, "Cu 3d": 8, "the rest": 10}, "states_at_the_fermi_level_per_eV_per_atom_of_its_element": {"Rh 4d": 0.64, "Cu 3d": 0.2, "B 2p": 0.13}}, "ground_state": {"method": "r²SCAN", "program": "our DFT code", "energy_above_hull_meV_per_atom": 72, "magnetic_order": "none"}, "notes_on_the_results": {"notes": ["Within 1.5 eV of the Fermi level the density of states, per eV and atom and averaged over about 0.1 eV, is highest (1.32) at the lower end of that range. Within 1.5 eV of the Fermi level it is lowest (0.24) at +1.05 eV."]}, "run_times": {"this_property": ["Our DFT code, r²SCAN single point with density of states (12 atoms, 676 k-points, 4,608-point k-mesh for the density of states): 42 s on 16 vCPUs (AMD EPYC)."]}}